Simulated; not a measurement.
{"formula": "RbBe2MnCl8", "space_group": "P-1", "property": "effective masses", "method": {"name": "r²SCAN+U+rVV10 without spin–orbit coupling or phonons, as the bare bands' conductivity masses, averaged over each edge's carriers at 300 K", "program": "The DFT code and BoltzTraP2 26.3.1", "known_error": "We have no test on magnets, whose masses depend strongly on the functional and the U."}, "notes": ["A carrier's mass is the harmonic mean over directions.", "The distance to the next band is the least at one k-point, among the states within 0.1 eV of the edge.", "A density-of-states mass is that of one band with both spins which would hold as many carriers.", "The moments are held in their order, which a real crystal may have lost at 300 K. Another order, even of nearly the same energy, can halve or double a heavy mass.", "These masses can depend strongly on the U, and with the same U two codes differed by a quarter in one of our tests. Real carriers in such a crystal may hop as small polarons, which are left out.", "Coordinates of k are in the reciprocal axes of the conventional cell.", "The remaining notes are on the crystal's structure and ground state.", "In our tests on five chlorides and bromides, the gap in r²SCAN with a U was up to 1.5 eV too narrow.", "r²SCAN+U+rVV10 can choose the wrong magnetic order, or give one to a crystal that really has none."], "caution": "Some of these results are doubtful; see the notes after them.", "values": {"electron_mass_mₑ": 2.0, "electron_masses_by_direction_mₑ": {"at 10° from [111]": 1.2, "at 11° from [10−1]": 2.0, "at 22° from the normal to the ac plane": 6.2}, "electron_density_of_states_mass_mₑ": 1.9, "effective_density_of_conduction_states_at_300_K_per_cm3": 6.4e+19, "conduction_bottom_at": "near k = (0.11, 0.4, −0.1)", "distance_to_the_next_conduction_band_of_its_spin_eV": "over 5", "distance_to_the_conduction_bottom_of_the_other_spin_eV": 2.98, "hole_mass_mₑ": 2.2, "hole_masses_by_direction_mₑ": {"at 17° from [01−1]": 1.2, "at 12° from [111]": 3.0, "at 30° from the normal to the bc plane": 5.5}, "hole_density_of_states_mass_mₑ": 2.5, "effective_density_of_valence_states_at_300_K_per_cm3": 9.7e+19, "valence_top_at": "near k = (0.6, 0.32, 0.03)", "distance_to_the_next_valence_band_of_its_spin_eV": 0.18, "distance_to_the_valence_top_of_the_other_spin_eV": 0.19}, "structure": {"cell": {"a": 5.896, "b": 5.905, "c": 9.326, "alpha": 74.77, "beta": 72.48, "gamma": 61.49}, "sites": [["Rb", "1a", 0, 0, 0], ["Be", "2i", 0.23, 0.2396, 0.2639], ["Mn", "1h", 0.5, 0.5, 0.5], ["Cl", "2i", 0.1251, 0.4543, 0.6583], ["Cl", "2i", 0.2167, 0.8959, 0.3305], ["Cl", "2i", 0.3129, 0.3254, 0.0439], ["Cl", "2i", 0.4645, 0.7697, 0.6582]], "relaxed_in": "r²SCAN+U+rVV10 (U = 1.7 eV on Mn)", "starting_structure": "a calculated one from the Alexandria database"}, "ground_state": {"method": "r²SCAN+U+rVV10", "program": "dft", "energy_above_hull_meV_per_atom": 56, "magnetic_order": "ferromagnetic", "kind_of_order_is_decided_in_this_method": false}, "notes_on_the_results": {"notes": ["Electrons, whose edge lies at a point near k = (0.11, 0.4, −0.1): 1.19 mₑ at 10° from [111], 1.98 at 11° from [10−1] and 6.24 at 22° from the normal to the ac plane, with a harmonic mean of 2.00. Their density-of-states mass, that of one band with both spins which would hold as many carriers as all their valleys do, is 1.87 mₑ. At the edge's own wavevector, the next band of its spin lies 6.36 eV higher. Among the states within 0.1 eV of the edge, that vertical distance falls to about 5.93 eV. The other spin's edge lies about 2.98 eV higher.", "The gap of these bands, 0.25 eV, is well under HSE06's, 1.07, but HSE06 can overstate the gaps of such compounds, so either may be the nearer.", "The real crystal may be a metal, without these band edges.", "The remaining notes are on the crystal's structure and ground state.", "The crystal's relaxation moved far from the starting structure.", "The crystal's relaxation began in space group R-3 with 12 atoms in the primitive cell, and didn't keep that symmetry.", "The magnetic order is undecided, since the lowest states are too close to rank with confidence."]}, "run_times": {"this_property": ["r²SCAN+U+rVV10 single point with band energies, 6 runs (12 atoms, 168 k-points, spin-polarised): from 28 s (bands at 320 k-points) to 93 s (bands at 271 k-points) on 16 vCPUs (Intel Xeon), summing to 4.3 min.", "BoltzTraP2, band interpolation and Boltzmann transport (12 atoms, 7 bands, 624 irreducible k-points): 9 s on 4 vCPUs (Intel Xeon).", "Together these used 70 vCPU-minutes."]}}